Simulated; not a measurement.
{"formula": "AlSb", "space_group": "F-43m", "property": "a calculation that gave no result", "of": {"calculation": "a search for hops corrected by DFT", "settings": {"ion": "Al", "by": "vacancy", "directions": 1}}, "method": {"name": "a search for hops corrected by DFT, for the crystal as relaxed in r²SCAN+rVV10", "program": "UPET 0.3.1, and the DFT code"}, "notes": ["The remaining notes are on the crystal's structure and ground state.", "The gap in r²SCAN+rVV10 is typically 20 to 30% too narrow, by our tests.", "With spin–orbit coupling a gap in r²SCAN+rVV10 is usually too narrow, so it needn't be nearer the real one than the gap without."], "structure": {"cell": {"a": 6.159}, "sites": [["Al", "4a", 0, 0, 0], ["Sb", "4c", 0.25, 0.25, 0.25]], "relaxed_in": "r²SCAN+rVV10", "starting_structure": "a measured one from the Crystallography Open Database"}, "ground_state": {"method": "r²SCAN+rVV10", "program": "dft", "energy_above_hull_meV_per_atom": 0, "magnetic_order": "none"}, "notes_on_the_results": {"notes": ["No barrier is given for Al by vacancies, since DFT didn't settle the saddle in 10 steps from the learned potential's structure. The search ran in the learned potential PET-MAD, in a supercell of 54 atoms that repeats every 13.1 Å, with the crystal's lattice held. The vacancy is made by removing Al³⁺, against a uniform background charge. A real vacancy may take a lower charge than that. Energies are counted from the vacancy's lowest form, and the potential's values, in the same supercell, are in brackets. Those come from structures that the potential relaxed and DFT didn't. The hop calculated in r²SCAN+rVV10 is one of 4.35 Å along ⟨110⟩, with its saddle at 1.73 eV (1.17). DFT's steps broke off before they had settled the saddle at 1.73 eV, so that energy is only the last step's, and is no result. The potential's own energies, on structures that it relaxed and DFT didn't, give 1.17 eV in this supercell. Taken as they stand, DFT's give a path in all three directions at 1.73 eV. That figure comes from a run that broke down, so it is no result. In the supercell the potential has 1.17 eV for the saddle that limits its own easiest path, and on the same structures, with no atom moved, a second potential, PET-OMat, has 0.98 eV."]}, "run_times": {"this_calculation": ["The learned potential PET-MAD, relaxations and nudged elastic bands for a vacancy's hops (53 atoms, at least 1 path, minima and saddles relaxed again with 323 atoms): 1.8 min on 16 vCPUs (AMD EPYC).", "The learned potential PET-MAD, finite-difference Hessian to precondition DFT's steps, 2 runs (53 atoms): 46 to 55 s each on 4 vCPUs (AMD EPYC).", "r²SCAN+rVV10 single point, 14 runs (53 atoms, 1 k-point, charged cell): 2.0 to 5.3 min each on 4 vCPUs, summing to 51 min.", "Together these used 4.0 vCPU-hours."]}}